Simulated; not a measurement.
{"formula": "VSi2O6", "space_group": "C2/c", "property": "phonon spectrum", "method": {"name": "harmonic phonons by finite displacements in r²SCAN+U", "program": "Our DFT code for the forces and phonopy 4.13 for the interpolation, with our own scripts for the force constants and sums", "known_error": "In our tests of r²SCAN, 11 of 136 crystals with a measured structure had an imaginary mode, and in 7 crystals whose lowest mode was at 20i to 73i cm⁻¹, VASP's lay within 9 cm⁻¹ of it."}, "notes": ["The force constants are from frozen waves at 6 distinct wavevectors, on a superlattice that is at least 10 Å across.", "The LO–TO splitting is from Born charges and ε∞ found by perturbation theory in our DFT code with PBEsol+U, on the crystal as relaxed in PBEsol+U, with a U of 2.4 eV on V, so the longitudinal modes and the highest frequency are less sure than the rest.", "The optical frequencies at Γ are without the shift of the longitudinal modes.", "The zone's boundary is listed only where a wave doubles the cell.", "The dispersion's lines are in the reciprocal axes of the conventional cell, and run from Γ up to the wave that doubles the primitive cell. A point with * is interpolated, which is least sure for the lowest branches, and can make a real mode imaginary. At ζ = 0 the longitudinal modes have their shift for that direction.", "A negative frequency is an imaginary one.", "Wavevectors q are in the reciprocal axes of the conventional cell.", "The remaining notes are on the crystal's structure and ground state.", "r²SCAN+U can choose the wrong magnetic order, or give one to a crystal that really has none.", "A U can give moments to a compound with one d electron that really has none, as it does the metal SrVO₃, and VO₂, whose ions really pair."], "caution": "Some of these results are doubtful; see the notes after them.", "structure": {"cell": {"a": 9.466, "b": 8.678, "c": 5.3, "beta": 110}, "sites": [["V", "4e", 0, 0.1018, 0.25], ["Si", "8f", 0.1999, 0.415, 0.2479], ["O", "8f", 0.1149, 0.0703, 0.6359], ["O", "8f", 0.1366, 0.2407, 0.2214], ["O", "8f", 0.1406, 0.4929, 0.9556]], "relaxed_in": "r²SCAN+U (U = 1 eV on V)", "starting_structure": "a calculated one from the Alexandria database"}, "values": {"has_imaginary_modes": true, "most_imaginary_frequency_cm-1": -297, "most_imaginary_at": "q = (1, 0, 0)", "highest_frequency_cm-1": 1197, "optical_frequencies_at_gamma_cm-1": [-229, -140, 108, 118, 125, 181, 200, 214, 221, 235, 249, 255, 260, 277, 294, 296, 312, 342, 352, 353, 375, 389, 391, 409, 418, 435, 466, 470, 501, 502, 523, 579, 579, 589, 596, 645, 701, 796, 814, 816, 822, 834, 853, 881, 900, 972, 1042, 1097, 1102, 1136, 1138], "highest_longitudinal_frequency_at_gamma_cm-1": 1197, "frequencies_at_zone_boundary_cm-1": {"q = (1, 0, 0)": [-297, -53, 62, 75, 128, 140, 141, 157, 167, 218, 220, 236, 242, 266, 273, 286, 299, 303, 306, 316, 325, 351, 355, 368, 373, 402, 419, 428, 432, 447, 471, 489, 500, 530, 535, 563, 567, 642, 691, 711, 789, 799, 813, 814, 827, 840, 925, 966, 976, 1097, 1101, 1133, 1135, 1153], "q = (1/2, 1/2, 0)": [-193, -133, 90, 93, 103, 121, 132, 158, 173, 196, 217, 219, 231, 257, 273, 276, 290, 294, 313, 324, 334, 334, 365, 372, 388, 393, 407, 416, 441, 470, 472, 489, 504, 541, 550, 583, 588, 616, 674, 710, 791, 820, 822, 827, 841, 872, 876, 913, 1038, 1087, 1097, 1102, 1141, 1170], "q = (0, 0, 1/2)": [-103, -103, 118, 118, 148, 148, 184, 184, 203, 203, 206, 206, 252, 252, 284, 284, 287, 287, 309, 309, 319, 319, 330, 330, 394, 394, 432, 432, 471, 471, 489, 489, 530, 530, 570, 570, 607, 607, 722, 722, 726, 726, 839, 839, 851, 851, 867, 867, 995, 995, 1143, 1143, 1178, 1178], "q = (1/2, 1/2, 1/2)": [-103, -94, 62, 122, 124, 154, 156, 192, 214, 214, 234, 244, 255, 268, 271, 280, 294, 302, 318, 319, 324, 336, 350, 360, 373, 391, 425, 426, 440, 472, 496, 502, 523, 532, 554, 578, 583, 598, 703, 719, 740, 742, 823, 824, 842, 848, 871, 890, 1003, 1023, 1148, 1148, 1166, 1173], "q = (1, 0, 1/2)": [-95, -95, 115, 115, 156, 156, 206, 206, 217, 217, 246, 246, 263, 263, 284, 284, 303, 303, 321, 321, 342, 342, 375, 375, 387, 387, 403, 403, 455, 455, 499, 499, 535, 535, 538, 538, 591, 591, 692, 692, 758, 758, 806, 806, 860, 860, 875, 875, 1029, 1029, 1151, 1151, 1163, 1163]}, "dispersion_cm-1": {"(ζ, 0, 0)": {"ζ = 0": [-229, 0, 0, 0, 100, 118, 125, 161, 181, 200, 214, 221, 237, 249, 255, 260, 294, 296, 300, 312, 352, 353, 366, 375, 389, 391, 409, 422, 450, 466, 470, 501, 502, 523, 579, 589, 596, 600, 666, 701, 796, 816, 822, 834, 853, 881, 887, 972, 1040, 1042, 1097, 1102, 1136, 1138], "ζ = 1/2*": [-260, 52, 91, 96, 115, 123, 128, 153, 174, 182, 196, 238, 250, 257, 269, 284, 288, 294, 301, 321, 340, 357, 362, 366, 377, 392, 403, 435, 439, 468, 472, 491, 500, 527, 558, 572, 591, 616, 681, 708, 792, 812, 825, 830, 835, 845, 914, 978, 984, 1096, 1101, 1109, 1135, 1150], "ζ = 1": [-297, -53, 62, 75, 128, 140, 141, 157, 167, 218, 220, 236, 242, 266, 273, 286, 299, 303, 306, 316, 325, 351, 355, 368, 373, 402, 419, 428, 432, 447, 471, 489, 500, 530, 535, 563, 567, 642, 691, 711, 789, 799, 813, 814, 827, 840, 925, 966, 976, 1097, 1101, 1133, 1135, 1153]}, "(0, ζ, 0)": {"ζ = 0": [-229, -140, 0, 0, 0, 108, 118, 125, 181, 200, 214, 230, 235, 249, 256, 260, 277, 294, 298, 312, 341, 352, 353, 376, 389, 391, 418, 435, 446, 466, 493, 501, 502, 527, 579, 589, 596, 626, 645, 701, 796, 814, 816, 822, 834, 853, 881, 900, 1042, 1080, 1097, 1102, 1138, 1197], "ζ = 1/2*": [-217, -156, 53, 104, 122, 123, 145, 171, 184, 209, 210, 226, 238, 254, 265, 270, 284, 285, 299, 302, 337, 340, 365, 378, 384, 397, 407, 429, 439, 460, 472, 495, 509, 538, 541, 569, 579, 640, 680, 707, 791, 809, 818, 821, 822, 845, 909, 910, 1025, 1094, 1098, 1102, 1137, 1188], "ζ = 1": [-297, -53, 62, 75, 128, 140, 141, 157, 167, 218, 220, 236, 242, 266, 273, 286, 299, 303, 306, 316, 325, 351, 355, 368, 373, 402, 419, 428, 432, 447, 471, 489, 500, 530, 535, 563, 567, 642, 691, 711, 789, 799, 813, 814, 827, 840, 925, 966, 976, 1097, 1101, 1133, 1135, 1153]}, "(0, 0, ζ)": {"ζ = 0": [-229, -111, 0, 0, 0, 108, 118, 125, 181, 200, 214, 221, 236, 249, 255, 260, 284, 294, 296, 312, 342, 352, 353, 375, 389, 391, 409, 425, 466, 470, 501, 502, 518, 523, 579, 589, 596, 612, 646, 701, 796, 816, 822, 834, 836, 853, 881, 901, 972, 1042, 1102, 1136, 1138, 1183], "ζ = 1/4*": [-185, -93, 76, 86, 106, 133, 164, 166, 178, 203, 216, 234, 239, 239, 264, 268, 277, 282, 295, 315, 322, 344, 344, 364, 387, 401, 401, 444, 452, 480, 491, 511, 525, 532, 573, 582, 583, 617, 662, 704, 769, 783, 831, 837, 842, 856, 877, 881, 980, 1024, 1120, 1144, 1152, 1186], "ζ = 1/2": [-103, -103, 118, 118, 148, 148, 184, 184, 203, 203, 206, 206, 252, 252, 284, 284, 287, 287, 309, 309, 319, 319, 330, 330, 394, 394, 432, 432, 471, 471, 489, 489, 530, 530, 570, 570, 607, 607, 722, 722, 726, 726, 839, 839, 851, 851, 867, 867, 995, 995, 1143, 1143, 1178, 1178]}}, "density_of_states": {"bin_width_cm-1": 100, "percent_of_modes": [2, 11, 17, 15, 11, 10, 3, 5, 10, 2, 3, 7], "percent_imaginary": 3.3}, "mean_frequency_cm-1": null, "zero_point_energy_meV_per_atom": null, "vibrational_entropy_J_per_K_mol_atoms": null, "isochoric_heat_capacity_J_per_K_mol_atoms": null}, "ground_state": {"method": "r²SCAN+U", "program": "our DFT code", "energy_above_hull_meV_per_atom": 64, "magnetic_order": "ferromagnetic", "kind_of_order_is_decided_in_this_method": false}, "notes_on_the_results": {"notes": ["There are imaginary modes at 6 of the 6 wavevectors that were calculated. The lowest calculated mode is 297i cm⁻¹ at the zone-boundary point q = (1, 0, 0). It has 77% of its kinetic energy on O and 20% on V. O moves furthest. So the crystal, as calculated, would distort at 0 K.", "The sums over the modes don't count as values, since they need every mode to be real. With every imaginary mode, which is 3.3% of all, taken as a real one of the same size, the sums over the zone give a mean frequency of 503 cm⁻¹, a zero-point energy of 93.5 meV per atom, and at 298 K an entropy of 14.3 and a heat capacity of 15.9 J/(K·mol of atoms).", "The forces are those of its calculated ferromagnetic order at 0 K.", "The remaining notes are on the crystal's structure and ground state.", "The magnetic order is undecided, since the lowest states are too close to rank with confidence.", "The gap depends on the order: in r²SCAN+U and on the same k-points, another state, with opposed spins and no net moment, has a gap that is 0.06 eV wider."]}, "run_times": {"this_property": ["Our DFT code, r²SCAN+U single point, 125 runs (spin-polarised): from 20 s (18 atoms, 128 k-points) to 99 s (36 atoms, 64 k-points) on 16 vCPUs, summing to 1.9 h.", "Our DFT code, PBEsol+U single point, 5 runs (18 atoms, spin-polarised): from 5 s (30 k-points, light settings) to 46 s (175 k-points) on 4 vCPUs, summing to 81 s.", "Our DFT code, PBEsol+U search for the lowest filling of the orbitals, 2 runs (18 atoms, 12 k-points, spin-polarised, light settings): 9 to 41 s each on 4 vCPUs (Intel Xeon).", "Our DFT code, PBEsol+U relaxation (18 atoms, 48 k-points, spin-polarised, 7 steps): 42 s on 4 vCPUs (Intel Xeon Platinum 8259CL).", "Our DFT code, PBEsol+U single point with band energies, 3 runs (18 atoms, 175 k-points, spin-polarised): from 30 s (bands at 17 k-points) to 45 s (bands at 107 k-points) on 4 vCPUs (Intel Xeon), summing to 1.9 min.", "Our DFT code, PBEsol+U DFPT permittivity and Born charges with their ground state (18 atoms, 120 k-points, 480-point k-mesh for the field's response in a reduced basis, 800-point k-mesh for the sum of the electric susceptibility, spin-polarised): 6.3 min on 16 vCPUs (AMD EPYC).", "phonopy, phonon spectrum and thermal properties from given force constants (18 atoms): 6 s on 4 vCPUs (AMD EPYC).", "phonopy, phonon density of states from given force constants (18 atoms): 4 s on 4 vCPUs (AMD EPYC).", "phonopy, phonon dispersion from given force constants (18 atoms): 2 s on 4 vCPUs (AMD EPYC).", "Together these used 33 vCPU-hours."]}}